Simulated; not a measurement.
{"formula": "SrNpBr6", "space_group": "R-3", "property": "relaxed structure and formation energy", "method": {"name": "r²SCAN+rVV10", "program": "dft", "known_error": "On compounds of Pa to Cm in our tests, with or without rVV10, it missed over 50 measured formation enthalpies by 0.07 to 0.08 eV per atom and 147 volumes by 2.2% on average."}, "notes": ["A learned potential took the relaxation's first steps, and DFT finished it. No distortion of lower symmetry was looked for, except any that an order of spins or orbitals brings, so the crystal may be unstable against one.", "The values with spin–orbit coupling rest on a further run, with no atom moved and the spins started along c. All the others leave it out. With Pa to Cm we haven't tested the coupling's effect on the formation energy against measurement, and it can differ much between functionals and between programs.", "The hull is built from a list of measured and predicted phases of these elements, in the same method. Most of those were relaxed by a learned potential and then loosely by DFT, which in a few left the potential's cell as it was.", "In our tests the cohesive energies of Th to Cm missed by up to 1 eV per atom.", "Our list of phases has no other structure of this formula, so none was compared.", "A partly filled 5f shell has several states in r²SCAN, and a calculation can end in one that is up to 0.1 eV per atom above the lowest, with another gap and another ranking of the magnetic orders.", "The moments on neptunium are the spins alone, without the orbital moment, which opposes the spin and is usually as large or larger. The real moments on neptunium, and their order, may be quite different, or they may vanish.", "Neptunium has no stable isotope, so this crystal is radioactive.", "With spin–orbit coupling a gap in r²SCAN+rVV10 is usually too narrow, so it needn't be nearer the real one than the gap without.", "r²SCAN+rVV10 can choose the wrong magnetic order, or give one to a crystal that really has none."], "caution": "Some of these results are doubtful; see the notes after them.", "structure": {"cell": {"a": 7.01, "c": 19.691}, "sites": [["Sr", "3a", 0, 0, 0], ["Np", "3b", 0, 0, 0.5], ["Br", "18f", 0.029, 0.3371, 0.4198]], "relaxed_in": "r²SCAN+rVV10", "before_relaxation": {"source": "a calculated one from the Alexandria database", "space_group": "R-3", "cell": {"a": 7.261, "c": 20.091}, "sites": [["Sr", "3a", 0, 0, 0], ["Np", "3b", 0, 0, 0.5], ["Br", "18f", 0.0107, 0.3186, 0.4204]]}}, "values": {"formation_energy_eV_per_atom": -1.904, "energy_above_hull_meV_per_atom": 5, "cohesive_energy_eV_per_atom": 3.87, "band_gap_eV": 1.55, "gap_is_direct": false, "least_direct_gap_eV": 1.67, "density_g_per_cm3": 4.78, "volume_Å3_per_atom": 34.91, "magnetic_order": "ferromagnetic", "kind_of_order_is_decided_in_this_method": false, "net_moment_μB_per_formula_unit": 3.0, "formation_energy_with_spin_orbit_eV_per_atom": -1.898, "band_gap_with_spin_orbit_eV": 1.45, "dimensions_of_bonding": 3, "is_polar": false, "nearest_neighbours_Å": {"Np–Br": 2.76, "Sr–Br": 3.05}, "neighbours": {"Sr": "6 Br at 3.05 Å [SrBr₆ octahedron]", "Np": "6 Br at 2.76 Å [NpBr₆ octahedron]", "Br": "1 Np at 2.76 Å and 1 Sr at 3.05 Å"}, "lowest_mixture_of_other_formulas": [{"formula": "NpBr4", "space_group": "I4_1/a", "share_of_atoms": 0.625, "formation_energy_eV_per_atom": -1.599, "structure_is_by_analogy": true}, {"formula": "SrBr2", "space_group": "P4/n", "share_of_atoms": 0.375, "formation_energy_eV_per_atom": -2.424, "structure_is_from": "the Materials Project"}], "energy_above_that_mixture_meV_per_atom": 5}, "notes_on_the_results": {"notes": ["Through its 6 Br, Sr shares corners with 6 Np. Through its 6 Br, Np shares corners with 6 Sr.", "The formation energy is relative to fcc Sr (ferromagnetic in r²SCAN+rVV10, unlike the real metal; the moments lower that metal by about 8 meV per Sr atom), α-Np and solid Br₂.", "The magnetic order is undecided, since the lowest states are too close to rank with confidence. The spins lie 7.0 Å or more apart and hardly couple, so they would be paramagnetic at all but the lowest temperatures.", "The gap depends on the order: in r²SCAN+rVV10 and on the same k-points, another state, with opposed spins and no net moment, has a gap that is 0.09 eV wider.", "The band gap is indirect, from Γ to the zone-boundary point k = (0, 0, 1.5). Both edges of the gap belong to the majority spin. The least direct gap within one spin lies at a point near k = (0.23, 0.1, 0.45). r²SCAN puts the filled 5f levels of neptunium too high and the empty ones too low, so the real gap may be much wider than r²SCAN's, as it was by 1.5 to 2 eV in our tests of three dioxides. Here k is in the reciprocal axes of the conventional cell."]}, "run_times": {"relaxation_and_ground_state": ["The learned potential PET-OMat, first guess at the structure, which DFT may not use (8 atoms): 12 s on 4 vCPUs (AMD EPYC).", "r²SCAN+rVV10 single point, 5 runs: from 12 s (8 atoms, 25 k-points, light settings) to 1.9 min (8 atoms, 50 k-points, spin-polarised) on 4 vCPUs, summing to 5.7 min.", "r²SCAN+rVV10 single point, 5 runs (spin-polarised): from 36 s (8 atoms, 162 k-points) to 2.5 min (16 atoms, 100 k-points) on 16 vCPUs, summing to 6.5 min.", "r²SCAN+rVV10 relaxation (8 atoms, 50 k-points, spin-polarised, 9 steps): 96 s on 16 vCPUs (AMD EPYC).", "r²SCAN+rVV10 single point with band energies, 3 runs (8 atoms, 200 k-points, spin-polarised): from 57 s (bands at 29 k-points) to 2.2 min (bands at 15 k-points) on 16 vCPUs, summing to 4.2 min.", "r²SCAN+rVV10 single point with band energies (8 atoms, 25 k-points, bands at 16 k-points, spin-polarised): 2.1 min on 4 vCPUs (Intel Xeon).", "r²SCAN+rVV10+SOC single point with band energies, 2 runs (8 atoms, 25 k-points): 41 s (bands at 16 k-points) and 2.4 min (with a search for the band edges over many further k-points) on 16 vCPUs (Intel Xeon).", "Together these used 4.6 vCPU-hours."]}}